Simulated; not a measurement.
{"formula": "Zn5SeS4", "space_group": "I-4m2", "property": "point defect", "of": {"defect": "Se vacancy"}, "method": {"name": "DD-RSH-CAM supercell at one k-point, with the atoms held where r²SCAN left them after a search in PBEsol, and corrected for its size", "program": "VASP 6.6.1, with our DFT code for the band gap and the permittivities, and pydefect 0.10.1 for the correction", "known_error": "Seven anion vacancies' levels were 0.2 eV from measured ones on average."}, "notes": ["The remaining notes are on the crystal's structure and ground state.", "The gap in r²SCAN is typically 20 to 30% too narrow, by our tests."], "structure": {"cell": {"a": 3.851, "c": 27.201}, "sites": [["Zn", "2a", 0, 0, 0], ["Zn", "4e", 0, 0, 0.1957], ["Zn", "4e", 0, 0, 0.4022], ["Se", "2c", 0, 0.5, 0.25], ["S", "4f", 0, 0.5, 0.0489], ["S", "4f", 0, 0.5, 0.6468]], "relaxed_in": "r²SCAN", "starting_structure": "a calculated one from the Materials Project"}, "values": {"host_band_gap_eV": 3.71, "stable_charges": [2, 0, -1, -2], "transition_levels": [{"charges": "+2/0", "above_valence_band_eV": 1.83, "below_conduction_band_eV": 1.88}, {"charges": "0/-1", "above_valence_band_eV": 2.97, "below_conduction_band_eV": 0.74}, {"charges": "-1/-2", "above_valence_band_eV": 3.33, "below_conduction_band_eV": 0.38}]}, "ground_state": {"method": "r²SCAN", "program": "our DFT code", "energy_above_hull_meV_per_atom": 6, "magnetic_order": "none"}, "notes_on_the_results": {"notes": ["Charges from +2 to −2 were calculated, in a supercell of 90 atoms whose images lie 11.6 Å apart. There, at one mean-value k-point, away from Γ, VASP relaxed 13 defect structures with PBEsol, and then, with r²SCAN, the best at each charge that the defect held. A relaxation stops, often at its first step in the second functional, once it is predicted to gain under 4 meV more in the first or 8 meV in the second, and that gain is counted. One that runs out of steps may have up to 50 meV left. The size correction (after Kumagai and Oba) uses a static permittivity of 8.7.", "VASP then ran DD-RSH-CAM on five of the defect's structures and on the perfect cell, with the atoms held. Those are the states that were stable in r²SCAN or might become so, and the hybrid hasn't tested any other charge. The valence-band top is the perfect cell's highest level, moved by r²SCAN's step from its k-point to the true top, and the gap of 3.7 eV is DD-RSH-CAM's by our DFT code. DD-RSH-CAM's share of exact exchange falls from 100% at short range to 18% at long range, which is the inverse of the crystal's electronic permittivity, and is half way between at 0.4 Å.", "As the Fermi level rises through the gap, the defect's charge goes from +2 to 0, then −1, then −2. (+2/0) lies 1.83 eV above the valence-band top and 1.88 eV below the conduction-band bottom. It takes more than one electron at once (negative U), and there the charge +1 lies 0.29 eV higher. (0/−1) lies 2.97 eV above the valence-band top and 0.74 eV below the conduction-band bottom. (−1/−2) lies 3.33 eV above the valence-band top and 0.38 eV below the conduction-band bottom.", "Counting from the valence-band top, the study from r²SCAN's energies, in HSE06's gap of 3.0 eV, has (+2/0) at 1.45 eV; (0/−1) at 2.44 eV; (−1/−2) at 2.55 eV. That puts (+2/0) 1.59 eV, (0/−1) 0.60 eV and (−1/−2) 0.50 eV below HSE06's conduction-band bottom.", "At a charge of +2, its 4 nearest Zn (at first 2.43 Å away) move about 0.5 Å outwards. At a charge of 0, its 4 nearest Zn (at first 2.43 Å away) move by up to 0.1 Å outwards and 0.6 Å inwards. At a charge of −1, with one unpaired electron and 61% of the atoms' spin on four Zn, its 4 nearest Zn (at first 2.43 Å away) move about 0.5 Å inwards. At a charge of −2, its 4 nearest Zn (at first 2.43 Å away) move about 0.5 Å inwards."]}, "run_times": {"this_property": ["Our DFT code, r²SCAN DFPT permittivity and Born charges with their ground state (10 atoms, 81 k-points, further k-points of its own for the field's response): 19 s on 16 vCPUs (AMD EPYC).", "Our DFT code, RPA@r²SCAN dielectric matrix at one q-point with its ground state (10 atoms, 9 k-points, 841 empty bands, 150 eV screening cutoff): 36 s on 16 vCPUs (AMD EPYC).", "Our DFT code, DD-RSH-CAM single point (10 atoms, 49 k-points): 44 s on 16 vCPUs (AMD EPYC).", "Our DFT code, r²SCAN single point (10 atoms, 49 k-points): 9 s on 4 vCPUs (AMD EPYC).", "Our DFT code, HSE06 single point (10 atoms, 49 k-points): 41 s on 16 vCPUs (AMD EPYC).", "Our DFT code, r²SCAN single point with band energies (10 atoms, 144 k-points, bands at 4 k-points): 14 s on 4 vCPUs (AMD EPYC).", "Our DFT code, r²SCAN DFPT Γ-point phonons, permittivity and Born charges with their ground state (10 atoms, 81 k-points, further k-points of its own for the field's response): 33 s on 16 vCPUs (AMD EPYC).", "pydefect, finite-size charge corrections, 18 runs: 2 to 4 s each on 4 vCPUs, summing to 44 s.", "Its runs, timed or not, include those on the perfect crystal, and the semilocal search for the defect's structures."]}}